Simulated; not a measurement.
{"material": "HfRh₃ on SiGe(001)", "family": "metallic compounds on silicon and germanium", "design": {"semiconductor": "SiGe", "face": "(001)", "contact": "HfRh3"}, "name": "HfRh₃ on SiGe(001)", "semiconductor": "SiGe", "semiconductor_face": "(001)", "contact": "HfRh3", "contact_structure": "relaxed from COD 1537856", "contact_space_group": "Pm-3m", "spin": "none, so any magnetic order is left out", "terminating_element": null, "segregated_element": null, "method": "Periodic cells of alternating semiconductor and contact, each with two interfaces and its own orientation of the contact, which takes the strain. The learned potential PET-MAD chose each cell's endings and arrangement. Our DFT code then relaxed all but the semiconductor's middle in r²SCAN (PAW, 480 eV). A barrier joins r²SCAN's Fermi level to the bulk's HSE06 band edges through the electrostatic potential in that middle, with spin–orbit coupling in the valence edge. It and the interface energy are means of the cell's two interfaces. The interface energy is against the bulk semiconductor and the strained contact, whose strain energy is the learned potential's, at the chemical potentials given, which are in the middle of any range that is left free, and against the pure element for any added atoms. That with no reservoir has each cell at the potentials that favour it least, of those that the two crystals allow. A relaxation has settled once its forces are under 0.12 eV/Å and the next step promises under 0.03 eV, or once they are under 0.35 eV/Å and two steps have gained under 0.03 eV.", "check_against_measurements": {"summary": "This method failed its comparison with measurements on such contacts. Against published barriers of 12 compound contacts on Si and Ge, half of them sputtered nitrides and most with one reading, it was 0.30 eV off (root mean square). The difference between two contacts was 0.36 eV off, which is worse than the 0.26 eV of predicting none, and had the right sign in only 7 of 18 pairs that differ by 0.2 eV or more. Three of the nitrides, including the worst miss, had an amorphous layer at the interface, which the calculation lacks, but it fails without them too. SiGe and interface energies are unchecked. So these values are this method's, and aren't known to be a real contact's.", "properties": {}}, "notes": ["every interface is clean and at 0 K; the search lets the outer 3 to 4 Å of each crystal mix, which for a reactive metal can take up most or all of the contact, as that may be only 11 Å thick", "the search is short and can miss the lowest arrangement, and the barriers have no image lowering or band bending", "the k-mesh is shifted to leave out the zone's centre, so states at a band's very edge aren't sampled; a negative barrier means that the Fermi level lies in the band, and its size is rough", "VASP supplied the band edges' small steps from the k-mesh to the true extrema, and the spin–orbit shift", "SiGe is an ordered crystal, which stands for the alloy with equal parts"], "caution": "Some of these results are doubtful; see the notes after them.", "electron_barrier_eV": 0.74, "hole_barrier_eV": 0.3, "hse06_band_gap_eV": 1.03, "interface_energy_J_per_m2": -0.7, "interface_energy_with_no_reservoir_J_per_m2": -0.22, "values_are": "means over the cells", "cells_without_a_result": 0, "barrier_standard_error_eV": 0.1, "barrier_standard_error_is": "from the 0.14 eV by which such a contact's cells usually scatter", "chemical_potentials_against_the_elements_eV": {"Si": 0.01, "Ge": 0.01, "Hf": -1.57, "Rh": -0.51}, "cells": [{"contact_face": "(100)", "contact_strains_percent": [0.1, 0.1], "area_angstrom2": 61.5, "formula": "Ge36Hf12Rh42Si42", "electron_barrier_eV": 0.77, "hole_barrier_eV": 0.26, "interface_energy_J_per_m2": -0.74, "rough_electron_barriers_at_the_semiconductors_upper_and_lower_faces_from_the_field_in_its_middle_eV": [0.62, 0.92], "k_mesh": [4, 4, 1], "largest_force_eV_per_angstrom": 0.041, "relaxation_settled": true, "thickest_mixed_layer_angstrom": 2.8, "contact_atoms": 54, "contact_atoms_over_3.6_angstrom_from_the_semiconductors": 23, "structure_from_the_learned_potential": {"lattice_angstrom": [[7.841, 0.0, 0.0], [0.0, 7.841, 0.0], [1.489, -2.305, 38.876]], "species": ["Hf", "Hf", "Hf", "Rh", "Rh", "Hf", "Rh", "Rh", "Si", "Si", "Si", "Rh", "Rh", "Rh", "Rh", "Si", "Si", "Rh", "Rh", "Ge", "Ge", "Ge", "Ge", "Si", "Si", "Si", "Si", "Ge", "Ge", "Ge", "Ge", "Si", "Si", "Si", "Si", "Ge", "Ge", "Ge", "Ge", "Si", "Si", "Si", "Si", "Ge", "Ge", "Ge", "Ge", "Si", "Si", "Si", "Si", "Ge", "Ge", "Ge", "Ge", "Si", "Si", "Si", "Si", "Ge", "Ge", "Ge", "Ge", "Si", "Si", "Si", "Si", "Ge", "Ge", "Ge", "Ge", "Si", "Si", "Si", "Si", "Ge", "Ge", "Ge", "Ge", "Si", "Si", "Si", "Si", "Ge", "Rh", "Ge", "Rh", "Ge", "Rh", "Ge", "Rh", "Rh", "Si", "Rh", "Si", "Rh", "Si", "Rh", "Si", "Si", "Rh", "Rh", "Rh", "Hf", "Rh", "Hf", "Hf", "Hf", "Rh", "Rh", "Rh", "Rh", "Rh", "Rh", "Rh", "Rh", "Hf", "Hf", "Hf", "Hf", "Rh", "Rh", "Rh", "Rh", "Rh", "Rh", "Rh", "Rh", "Rh", "Rh", "Rh", "Rh"], "cartesian_positions_angstrom": [[5.89, 2.08, -15.12], [1.968, 5.934, -14.999], [5.896, 5.861, -14.971], [0.078, 3.91, -14.916], [3.876, 3.913, -14.909], [1.978, 1.832, -14.889], [7.751, 7.853, -14.81], [4.038, 7.845, -14.807], [5.9, 0.239, -12.976], [1.936, 3.752, -12.943], [5.871, 4.114, -12.833], [7.369, 2.176, -12.776], [4.415, 2.163, -12.774], [0.353, 5.557, -12.772], [3.544, 5.538, -12.764], [0.64, 7.837, -12.537], [3.321, 7.826, -12.524], [1.97, 1.688, -11.55], [5.867, 6.191, -11.524], [7.746, 2.686, -10.376], [4.026, 2.682, -10.375], [0.099, 5.221, -10.361], [3.817, 5.213, -10.351], [1.962, 1.964, -9.128], [5.882, 5.876, -9.111], [5.886, 2.058, -8.988], [1.957, 5.806, -8.97], [5.88, 0.011, -7.704], [1.96, 7.85, -7.694], [1.962, 3.862, -7.593], [5.883, 3.976, -7.579], [3.918, 3.921, -6.224], [3.922, 0.003, -6.274], [0.004, 3.921, -6.223], [-0.003, 0.003, -6.274], [3.921, 5.881, -4.852], [3.921, 1.96, -4.852], [0.0, 5.881, -4.852], [0.0, 1.96, -4.852], [5.881, 1.96, -3.465], [5.881, 5.881, -3.465], [1.96, 1.96, -3.465], [1.96, 5.881, -3.465], [5.881, 3.921, -2.079], [5.881, 0.0, -2.079], [1.96, 3.921, -2.079], [1.96, 0.0, -2.079], [0.0, 0.0, -0.693], [0.0, 3.921, -0.693], [3.921, 0.0, -0.693], [3.921, 3.921, -0.693], [0.0, 1.96, 0.693], [0.0, 5.881, 0.693], [3.921, 1.96, 0.693], [3.921, 5.881, 0.693], [1.96, 5.881, 2.079], [1.96, 1.96, 2.079], [5.881, 5.881, 2.079], [5.881, 1.96, 2.079], [1.96, 0.0, 3.465], [1.96, 3.921, 3.465], [5.881, 0.0, 3.465], [5.881, 3.921, 3.465], [3.921, 3.921, 4.852], [3.921, 0.0, 4.852], [7.841, 3.921, 4.852], [7.841, 0.0, 4.852], [3.934, 5.871, 6.252], [3.957, 1.961, 6.233], [7.812, 5.863, 6.241], [7.831, 1.983, 6.251], [1.943, 5.831, 7.588], [1.987, 1.984, 7.586], [5.881, 2.008, 7.693], [5.876, 5.844, 7.704], [1.8, 7.832, 8.861], [5.82, 0.009, 8.997], [2.137, 3.898, 9.026], [5.939, 3.926, 9.163], [3.72, 7.674, 10.242], [7.785, 7.578, 10.442], [0.209, 3.776, 10.454], [3.868, 4.393, 10.786], [3.365, 1.903, 11.36], [5.65, 0.53, 11.614], [0.991, 5.705, 11.687], [5.976, 3.602, 11.745], [0.232, 1.712, 11.755], [3.351, 6.333, 12.119], [5.926, 6.012, 12.244], [3.507, 3.621, 13.111], [2.148, 1.128, 13.398], [4.566, 1.529, 13.752], [7.553, 5.136, 13.888], [1.45, 6.836, 13.972], [7.18, 1.985, 13.989], [1.371, 3.343, 14.186], [5.415, 7.314, 14.206], [5.586, 3.752, 14.299], [3.668, 5.583, 14.418], [1.639, 5.567, 15.989], [1.401, 1.659, 16.07], [5.428, 1.687, 16.093], [7.339, 7.488, 16.101], [5.403, 5.41, 16.112], [3.436, 7.691, 16.165], [3.424, 3.449, 16.227], [7.43, 3.598, 16.36], [5.405, 3.568, 18.121], [5.423, 7.5, 18.03], [1.528, 3.586, 18.124], [1.493, 7.496, 18.046], [3.47, 5.545, 18.032], [3.452, 1.614, 18.109], [7.397, 5.577, 18.083], [7.378, 1.587, 18.112], [3.466, 3.588, 20.078], [3.456, 7.484, 20.026], [7.377, 3.593, 20.041], [7.381, 7.495, 20.044], [5.414, 5.549, 20.036], [5.411, 1.603, 20.057], [1.521, 5.542, 20.041], [1.51, 1.607, 20.056], [5.428, 3.589, 22.023], [5.39, 7.484, 22.005], [1.498, 3.591, 22.021], [1.535, 7.484, 22.005], [3.466, 5.551, 22.036], [3.463, 1.591, 22.031], [7.384, 5.531, 21.982], [7.382, 1.659, 21.978]]}, "structure_relaxed_in_r2scan": {"lattice_angstrom": [[7.841, 0.0, 0.0], [0.0, 7.841, 0.0], [1.477, -2.284, 38.846]], "species": ["Hf", "Hf", "Hf", "Rh", "Rh", "Hf", "Rh", "Rh", "Si", "Si", "Si", "Rh", "Rh", "Rh", "Rh", "Si", "Si", "Rh", "Rh", "Ge", "Ge", "Ge", "Ge", "Si", "Si", "Si", "Si", "Ge", "Ge", "Ge", "Ge", "Si", "Si", "Si", "Si", "Ge", "Ge", "Ge", "Ge", "Si", "Si", "Si", "Si", "Ge", "Ge", "Ge", "Ge", "Si", "Si", "Si", "Si", "Ge", "Ge", "Ge", "Ge", "Si", "Si", "Si", "Si", "Ge", "Ge", "Ge", "Ge", "Si", "Si", "Si", "Si", "Ge", "Ge", "Ge", "Ge", "Si", "Si", "Si", "Si", "Ge", "Ge", "Ge", "Ge", "Si", "Si", "Si", "Si", "Ge", "Rh", "Ge", "Rh", "Ge", "Rh", "Ge", "Rh", "Rh", "Si", "Rh", "Si", "Rh", "Si", "Rh", "Si", "Si", "Rh", "Rh", "Rh", "Hf", "Rh", "Hf", "Hf", "Hf", "Rh", "Rh", "Rh", "Rh", "Rh", "Rh", "Rh", "Rh", "Hf", "Hf", "Hf", "Hf", "Rh", "Rh", "Rh", "Rh", "Rh", "Rh", "Rh", "Rh", "Rh", "Rh", "Rh", "Rh"], "cartesian_positions_angstrom": [[5.891, 2.044, -15.146], [1.968, 5.914, -15.03], [5.891, 5.84, -14.946], [0.059, 3.891, -14.84], [3.887, 3.893, -14.829], [1.978, 1.81, -14.864], [7.762, 7.827, -14.83], [4.028, 7.821, -14.819], [5.905, 0.144, -13.056], [1.929, 3.784, -12.982], [5.878, 4.032, -12.919], [7.349, 2.069, -12.782], [4.45, 2.056, -12.777], [0.384, 5.605, -12.764], [3.498, 5.587, -12.755], [0.695, 7.856, -12.582], [3.283, 7.847, -12.553], [1.974, 1.75, -11.592], [5.86, 6.108, -11.613], [7.738, 2.71, -10.392], [4.035, 2.71, -10.39], [0.09, 5.231, -10.343], [3.818, 5.223, -10.332], [1.963, 1.984, -9.127], [5.88, 5.868, -9.086], [5.886, 2.051, -8.976], [1.953, 5.815, -8.947], [5.88, 0.01, -7.703], [1.96, 7.868, -7.701], [1.958, 3.866, -7.582], [5.881, 3.969, -7.567], [3.918, 3.92, -6.211], [3.92, 0.003, -6.276], [0.001, 3.92, -6.21], [0.001, 0.003, -6.276], [3.921, 5.881, -4.852], [3.921, 1.96, -4.852], [0.0, 5.881, -4.852], [0.0, 1.96, -4.852], [5.881, 1.96, -3.465], [5.881, 5.881, -3.465], [1.96, 1.96, -3.465], [1.96, 5.881, -3.465], [5.881, 3.921, -2.079], [5.881, 0.0, -2.079], [1.96, 3.921, -2.079], [1.96, 0.0, -2.079], [0.0, 0.0, -0.693], [0.0, 3.921, -0.693], [3.921, 0.0, -0.693], [3.921, 3.921, -0.693], [0.0, 1.96, 0.693], [0.0, 5.881, 0.693], [3.921, 1.96, 0.693], [3.921, 5.881, 0.693], [1.96, 5.881, 2.079], [1.96, 1.96, 2.079], [5.881, 5.881, 2.079], [5.881, 1.96, 2.079], [1.96, 0.0, 3.465], [1.96, 3.921, 3.465], [5.881, 0.0, 3.465], [5.881, 3.921, 3.465], [3.921, 3.921, 4.852], [3.921, 0.0, 4.852], [7.841, 3.921, 4.852], [7.841, 0.0, 4.852], [3.944, 5.871, 6.256], [3.966, 1.959, 6.232], [7.818, 5.862, 6.237], [7.842, 1.986, 6.254], [1.945, 5.84, 7.585], [2.001, 1.978, 7.587], [5.894, 2.001, 7.688], [5.894, 5.838, 7.696], [1.835, 7.838, 8.885], [5.843, 0.006, 9.0], [2.181, 3.902, 9.012], [5.96, 3.925, 9.174], [3.764, 7.624, 10.265], [7.817, 7.584, 10.447], [0.255, 3.774, 10.434], [3.874, 4.46, 10.791], [3.411, 1.886, 11.384], [5.676, 0.586, 11.607], [0.912, 5.686, 11.746], [5.983, 3.676, 11.725], [0.248, 1.724, 11.767], [3.272, 6.335, 12.166], [5.877, 6.071, 12.247], [3.488, 3.646, 13.098], [2.133, 1.184, 13.433], [4.525, 1.543, 13.811], [7.506, 5.199, 13.928], [1.482, 6.855, 13.987], [7.142, 1.995, 13.986], [1.353, 3.388, 14.246], [5.409, 7.35, 14.221], [5.565, 3.77, 14.304], [3.66, 5.608, 14.435], [1.6, 5.534, 15.996], [1.374, 1.671, 16.075], [5.41, 1.672, 16.096], [7.345, 7.481, 16.098], [5.389, 5.44, 16.116], [3.408, 7.669, 16.224], [3.419, 3.453, 16.215], [7.394, 3.596, 16.376], [5.371, 3.573, 18.105], [5.418, 7.505, 18.031], [1.522, 3.594, 18.116], [1.465, 7.492, 18.058], [3.444, 5.54, 18.02], [3.424, 1.627, 18.095], [7.387, 5.59, 18.071], [7.367, 1.583, 18.112], [3.455, 3.585, 20.085], [3.441, 7.487, 20.005], [7.357, 3.587, 20.007], [7.371, 7.496, 20.074], [5.403, 5.554, 20.023], [5.392, 1.598, 20.038], [1.501, 5.537, 20.037], [1.497, 1.609, 20.045], [5.418, 3.586, 22.018], [5.365, 7.493, 22.003], [1.477, 3.584, 22.02], [1.535, 7.495, 22.006], [3.451, 5.565, 22.023], [3.451, 1.58, 22.037], [7.37, 5.511, 21.968], [7.364, 1.68, 21.971]]}}, {"contact_face": "(100)", "contact_strains_percent": [0.1, 0.1], "area_angstrom2": 76.9, "formula": "Ge40Hf15Rh55Si46", "electron_barrier_eV": 0.7, "hole_barrier_eV": 0.33, "interface_energy_J_per_m2": -0.65, "rough_electron_barriers_at_the_semiconductors_upper_and_lower_faces_from_the_field_in_its_middle_eV": [0.62, 0.79], "depth_of_the_deepest_atom_whose_bonding_differs_from_the_bulks_angstrom": 4.1, "k_mesh": [4, 4, 1], "largest_force_eV_per_angstrom": 0.086, "relaxation_settled": true, "thickest_mixed_layer_angstrom": 2.5, "contact_atoms": 70, "contact_atoms_over_3.6_angstrom_from_the_semiconductors": 30, "structure_from_the_learned_potential": {"lattice_angstrom": [[3.921, 7.841, 0.0], [-7.841, 3.921, 0.0], [-4.28, -0.391, 36.014]], "species": ["Hf", "Hf", "Hf", "Hf", "Hf", "Rh", "Rh", "Rh", "Rh", "Rh", "Si", "Si", "Si", "Si", "Rh", "Rh", "Rh", "Rh", "Rh", "Si", "Rh", "Si", "Rh", "Ge", "Rh", "Rh", "Ge", "Ge", "Rh", "Ge", "Ge", "Si", "Si", "Si", "Si", "Si", "Ge", "Ge", "Ge", "Ge", "Ge", "Si", "Si", "Si", "Si", "Si", "Ge", "Ge", "Ge", "Ge", "Ge", "Si", "Si", "Si", "Si", "Si", "Ge", "Ge", "Ge", "Ge", "Ge", "Si", "Si", "Si", "Si", "Si", "Ge", "Ge", "Ge", "Ge", "Ge", "Si", "Si", "Si", "Si", "Si", "Ge", "Ge", "Ge", "Ge", "Ge", "Si", "Si", "Si", "Si", "Si", "Ge", "Ge", "Ge", "Ge", "Ge", "Si", "Si", "Si", "Si", "Si", "Ge", "Ge", "Ge", "Ge", "Ge", "Rh", "Si", "Rh", "Rh", "Rh", "Rh", "Rh", "Rh", "Rh", "Si", "Si", "Rh", "Rh", "Si", "Si", "Rh", "Hf", "Hf", "Hf", "Hf", "Hf", "Rh", "Rh", "Rh", "Rh", "Rh", "Rh", "Rh", "Rh", "Rh", "Rh", "Rh", "Rh", "Rh", "Rh", "Hf", "Hf", "Hf", "Hf", "Hf", "Rh", "Rh", "Rh", "Rh", "Rh", "Rh", "Rh", "Rh", "Rh", "Rh", "Rh", "Rh", "Rh", "Rh", "Rh"], "cartesian_positions_angstrom": [[-1.067, 3.024, -14.905], [-3.547, 6.297, -14.903], [-0.496, 8.653, -14.874], [-6.538, 3.98, -14.875], [1.708, 5.552, -14.839], [-6.233, 6.699, -14.736], [2.328, 8.168, -14.696], [-3.818, 3.466, -14.657], [-0.978, 5.788, -14.634], [-3.391, 9.008, -14.438], [-2.414, 4.448, -13.027], [-4.298, 10.835, -12.91], [-5.011, 7.808, -12.915], [-2.429, 1.514, -12.786], [0.21, 1.436, -12.744], [0.302, 7.293, -12.667], [0.372, 4.33, -12.649], [-4.664, 5.494, -12.597], [-1.918, 10.561, -12.523], [-1.983, 8.214, -12.457], [-1.916, 6.043, -11.469], [1.715, 5.726, -11.469], [-1.742, 3.024, -11.175], [-4.128, 3.798, -10.961], [2.415, 8.014, -10.894], [-3.895, 9.482, -10.697], [0.628, 2.836, -10.744], [-6.928, 4.028, -10.702], [-0.088, 9.263, -10.556], [-3.958, 6.983, -10.502], [-0.015, 6.881, -10.0], [-1.953, 9.631, -9.155], [-5.665, 5.948, -9.059], [-2.056, 5.908, -9.042], [-2.25, 1.88, -9.097], [2.188, 5.866, -9.042], [-1.989, 3.887, -7.706], [-5.836, 3.835, -7.728], [2.04, 7.842, -7.617], [-5.903, 7.853, -7.592], [-2.019, 7.829, -7.563], [0.011, 7.827, -6.258], [-3.921, 3.921, -6.265], [-3.958, 7.844, -6.2], [0.076, 0.012, -6.262], [-0.046, 3.921, -6.265], [-3.921, 1.96, -4.852], [-3.921, 5.881, -4.852], [-3.921, 9.802, -4.852], [0.0, 1.96, -4.852], [0.0, 5.881, -4.852], [1.96, 5.881, -3.465], [-1.96, 1.96, -3.465], [-1.96, 5.881, -3.465], [-1.96, 9.802, -3.465], [-5.881, 5.881, -3.465], [1.96, 7.841, -2.079], [-1.96, 3.921, -2.079], [-1.96, 7.841, -2.079], [-5.881, 3.921, -2.079], [1.96, 3.921, -2.079], [-3.921, 7.841, -0.693], [0.0, 0.0, -0.693], [0.0, 3.921, -0.693], [0.0, 7.841, -0.693], [-3.921, 3.921, -0.693], [-3.921, 9.802, 0.693], [0.0, 1.96, 0.693], [0.0, 5.881, 0.693], [-3.921, 1.96, 0.693], [-3.921, 5.881, 0.693], [-1.96, 5.881, 2.079], [-1.96, 9.802, 2.079], [-5.881, 5.881, 2.079], [1.96, 5.881, 2.079], [-1.96, 1.96, 2.079], [-1.96, 7.841, 3.465], [-5.881, 3.921, 3.465], [1.96, 3.921, 3.465], [1.96, 7.841, 3.465], [-1.96, 3.921, 3.465], [0.0, 3.921, 4.852], [0.0, 7.841, 4.852], [-3.921, 3.921, 4.852], [-3.921, 7.841, 4.852], [0.0, 0.0, 4.852], [0.012, 5.865, 6.287], [-3.959, 1.965, 6.222], [-3.88, 5.874, 6.22], [-3.928, 9.814, 6.29], [0.0, 1.959, 6.218], [-5.857, 5.827, 7.554], [-1.984, 2.004, 7.556], [1.96, 5.876, 7.71], [-1.962, 5.822, 7.691], [-1.957, 9.847, 7.696], [-1.968, 7.829, 9.008], [-5.616, 7.642, 9.025], [1.688, 8.028, 9.026], [-5.636, 4.007, 9.085], [-2.213, 3.825, 9.087], [1.956, 5.876, 10.122], [-0.008, 1.955, 10.197], [-1.77, 9.772, 10.496], [-2.163, 5.897, 10.515], [-0.096, 7.592, 10.587], [-3.837, 8.076, 10.588], [-3.926, 3.914, 10.78], [1.452, 3.375, 11.357], [2.453, 8.376, 11.364], [-0.005, 5.386, 11.386], [-3.925, 10.286, 11.386], [-6.513, 4.418, 11.375], [-1.342, 3.41, 11.376], [-4.364, 6.047, 11.48], [-3.499, 1.779, 11.482], [-1.958, 7.837, 13.06], [-1.565, 10.552, 13.421], [-2.37, 5.122, 13.417], [-0.007, 1.954, 13.46], [-4.688, 8.265, 13.447], [0.76, 7.403, 13.45], [0.36, 4.686, 13.539], [-2.735, 2.334, 13.54], [-5.118, 5.493, 13.54], [-4.29, 10.98, 13.543], [-0.825, 6.292, 15.34], [-3.107, 9.371, 15.346], [2.335, 8.626, 15.406], [-3.925, 3.915, 15.355], [1.577, 3.126, 15.4], [1.954, 5.872, 15.356], [-0.421, 8.98, 15.34], [-6.674, 4.285, 15.41], [-1.181, 3.544, 15.407], [-3.512, 6.686, 15.338], [0.767, 7.434, 17.321], [-1.574, 10.562, 17.324], [-0.003, 1.968, 17.345], [-2.358, 5.11, 17.335], [-4.709, 8.234, 17.327], [0.384, 4.716, 17.344], [-1.969, 7.823, 17.347], [3.523, 7.031, 17.338], [-2.754, 2.355, 17.344], [-5.092, 5.486, 17.338], [-0.785, 6.253, 19.327], [-3.138, 9.391, 19.307], [2.39, 8.632, 19.279], [-3.936, 3.922, 19.275], [1.552, 3.157, 19.308], [1.948, 5.878, 19.292], [-0.374, 8.975, 19.268], [-6.655, 4.279, 19.279], [-1.192, 3.569, 19.312], [-3.57, 6.676, 19.302]]}, "structure_relaxed_in_r2scan": {"lattice_angstrom": [[3.921, 7.841, 0.0], [-7.841, 3.921, 0.0], [-4.279, -0.382, 36.021]], "species": ["Hf", "Hf", "Hf", "Hf", "Hf", "Rh", "Rh", "Rh", "Rh", "Rh", "Si", "Si", "Si", "Si", "Rh", "Rh", "Rh", "Rh", "Rh", "Si", "Rh", "Si", "Rh", "Ge", "Rh", "Rh", "Ge", "Ge", "Rh", "Ge", "Ge", "Si", "Si", "Si", "Si", "Si", "Ge", "Ge", "Ge", "Ge", "Ge", "Si", "Si", "Si", "Si", "Si", "Ge", "Ge", "Ge", "Ge", "Ge", "Si", "Si", "Si", "Si", "Si", "Ge", "Ge", "Ge", "Ge", "Ge", "Si", "Si", "Si", "Si", "Si", "Ge", "Ge", "Ge", "Ge", "Ge", "Si", "Si", "Si", "Si", "Si", "Ge", "Ge", "Ge", "Ge", "Ge", "Si", "Si", "Si", "Si", "Si", "Ge", "Ge", "Ge", "Ge", "Ge", "Si", "Si", "Si", "Si", "Si", "Ge", "Ge", "Ge", "Ge", "Ge", "Rh", "Si", "Rh", "Rh", "Rh", "Rh", "Rh", "Rh", "Rh", "Si", "Si", "Rh", "Rh", "Si", "Si", "Rh", "Hf", "Hf", "Hf", "Hf", "Hf", "Rh", "Rh", "Rh", "Rh", "Rh", "Rh", "Rh", "Rh", "Rh", "Rh", "Rh", "Rh", "Rh", "Rh", "Hf", "Hf", "Hf", "Hf", "Hf", "Rh", "Rh", "Rh", "Rh", "Rh", "Rh", "Rh", "Rh", "Rh", "Rh", "Rh", "Rh", "Rh", "Rh", "Rh"], "cartesian_positions_angstrom": [[-1.084, 3.029, -14.904], [-3.53, 6.291, -14.901], [-0.503, 8.652, -14.864], [-6.537, 3.982, -14.877], [1.745, 5.526, -14.857], [-6.252, 6.671, -14.719], [2.313, 8.17, -14.698], [-3.85, 3.472, -14.665], [-0.925, 5.812, -14.636], [-3.357, 9.016, -14.448], [-2.42, 4.455, -13.051], [-4.296, 10.825, -12.935], [-4.985, 7.8, -12.898], [-2.414, 1.46, -12.786], [0.204, 1.422, -12.746], [0.262, 7.298, -12.614], [0.395, 4.272, -12.663], [-4.694, 5.471, -12.628], [-1.879, 10.52, -12.529], [-2.042, 8.189, -12.465], [-1.982, 6.027, -11.452], [1.69, 5.694, -11.471], [-1.747, 3.004, -11.222], [-4.085, 3.826, -10.962], [2.443, 7.944, -10.93], [-3.902, 9.444, -10.746], [0.601, 2.794, -10.72], [-6.883, 4.011, -10.716], [-0.083, 9.276, -10.531], [-4.016, 6.934, -10.511], [-0.031, 6.879, -10.006], [-1.956, 9.632, -9.151], [-5.685, 5.963, -8.988], [-2.038, 5.922, -9.008], [-2.232, 1.907, -9.127], [2.207, 5.876, -9.049], [-1.983, 3.886, -7.701], [-5.819, 3.832, -7.702], [2.037, 7.869, -7.642], [-5.91, 7.88, -7.573], [-2.027, 7.85, -7.549], [0.01, 7.834, -6.253], [-3.907, 3.917, -6.25], [-3.959, 7.848, -6.187], [0.067, 0.013, -6.258], [-0.044, 3.926, -6.249], [-3.921, 1.96, -4.852], [-3.921, 5.881, -4.852], [-3.921, 9.802, -4.852], [0.0, 1.96, -4.852], [0.0, 5.881, -4.852], [1.96, 5.881, -3.465], [-1.96, 1.96, -3.465], [-1.96, 5.881, -3.465], [-1.96, 9.802, -3.465], [-5.881, 5.881, -3.465], [1.96, 7.841, -2.079], [-1.96, 3.921, -2.079], [-1.96, 7.841, -2.079], [-5.881, 3.921, -2.079], [1.96, 3.921, -2.079], [-3.921, 7.841, -0.693], [0.0, 0.0, -0.693], [0.0, 3.921, -0.693], [0.0, 7.841, -0.693], [-3.921, 3.921, -0.693], [-3.921, 9.802, 0.693], [0.0, 1.96, 0.693], [0.0, 5.881, 0.693], [-3.921, 1.96, 0.693], [-3.921, 5.881, 0.693], [-1.96, 5.881, 2.079], [-1.96, 9.802, 2.079], [-5.881, 5.881, 2.079], [1.96, 5.881, 2.079], [-1.96, 1.96, 2.079], [-1.96, 7.841, 3.465], [-5.881, 3.921, 3.465], [1.96, 3.921, 3.465], [1.96, 7.841, 3.465], [-1.96, 3.921, 3.465], [0.0, 3.921, 4.852], [0.0, 7.841, 4.852], [-3.921, 3.921, 4.852], [-3.921, 7.841, 4.852], [0.0, 0.0, 4.852], [0.012, 5.872, 6.273], [-3.954, 1.964, 6.211], [-3.887, 5.876, 6.209], [-3.931, 9.809, 6.275], [-0.001, 1.96, 6.222], [-5.851, 5.818, 7.552], [-1.991, 2.016, 7.555], [1.961, 5.877, 7.674], [-1.97, 5.817, 7.653], [-1.951, 9.856, 7.658], [-1.964, 7.834, 8.973], [-5.626, 7.657, 9.01], [1.704, 8.018, 9.014], [-5.639, 3.978, 9.083], [-2.208, 3.859, 9.083], [1.958, 5.877, 10.092], [-0.004, 1.953, 10.238], [-1.774, 9.76, 10.563], [-2.152, 5.914, 10.575], [-0.095, 7.603, 10.566], [-3.83, 8.071, 10.564], [-3.924, 3.917, 10.804], [1.465, 3.372, 11.379], [2.448, 8.381, 11.387], [0.022, 5.405, 11.403], [-3.946, 10.267, 11.404], [-6.514, 4.416, 11.404], [-1.334, 3.413, 11.402], [-4.331, 6.066, 11.512], [-3.519, 1.769, 11.512], [-1.97, 7.836, 12.959], [-1.576, 10.538, 13.452], [-2.35, 5.132, 13.447], [-0.004, 1.954, 13.48], [-4.704, 8.266, 13.467], [0.77, 7.404, 13.467], [0.361, 4.674, 13.549], [-2.72, 2.354, 13.542], [-5.13, 5.474, 13.54], [-4.29, 10.996, 13.551], [-0.823, 6.308, 15.353], [-3.109, 9.362, 15.355], [2.337, 8.63, 15.42], [-3.925, 3.916, 15.38], [1.576, 3.125, 15.414], [1.955, 5.876, 15.358], [-0.416, 8.983, 15.347], [-6.661, 4.284, 15.446], [-1.189, 3.547, 15.444], [-3.51, 6.688, 15.342], [0.772, 7.433, 17.336], [-1.569, 10.555, 17.343], [0.0, 1.964, 17.359], [-2.354, 5.116, 17.351], [-4.703, 8.234, 17.334], [0.379, 4.708, 17.363], [-1.967, 7.827, 17.359], [3.524, 7.037, 17.352], [-2.745, 2.357, 17.365], [-5.097, 5.488, 17.354], [-0.779, 6.254, 19.342], [-3.138, 9.393, 19.328], [2.41, 8.622, 19.299], [-3.933, 3.922, 19.293], [1.545, 3.166, 19.319], [1.938, 5.872, 19.314], [-0.367, 8.976, 19.294], [-6.644, 4.289, 19.298], [-1.187, 3.567, 19.347], [-3.57, 6.68, 19.329]]}}], "notes_on_the_results": {"notes": ["at hole barriers under 0.13 eV the Fermi level is inside r²SCAN's own valence band, whose holes may hold the barrier up", "in all of its cells the two crystals have mixed, so the interface isn't abrupt: the barrier there is that of the mixed layer found, and not of the contact's own crystal and face, and the interface energy includes the heat of that reaction, as far as this thin cell and short search let it go", "the search could add or remove atoms at the chemical potentials given, as if from a reservoir, and the interface energy includes what that gained; had the two crystals been their only source, with pure elements left over, the same cells would give −0.22 J/m², or less if those elements reacted in turn"]}, "run_times": ["structure search with the learned potential PET-MAD, 3 runs (129 to 156 atoms): 742 to 907 s each on 16 vCPUs (AMD EPYC).", "r²SCAN relaxation in our DFT code, 2 runs (132 to 156 atoms): 284 to 430 s each on 16 vCPUs (Intel Xeon).", "r²SCAN single point in our DFT code (132 atoms): 1,402 s on 16 vCPUs (Intel Xeon).", "r²SCAN single point in our DFT code (156 atoms): 630 s on 16 vCPUs (Intel Xeon)."]}